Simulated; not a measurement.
{"formula": "Cr2Sb3", "space_group": "C2/m", "property": "plasma frequency and Fermi velocity", "method": {"name": "r²SCAN", "program": "The DFT code and BoltzTraP2 26.3.1", "known_error": "In our tests on 28 metals, its plasma frequencies missed the measured ones by 13% in the median and were mostly too high, most of all in the magnets Fe and FeSn, at 1.7 and 2.6 times the measured."}, "notes": ["BoltzTraP2 interpolated the bands from 2460 irreducible k-points. The sums over the Fermi surface are at 300 K, without spin–orbit coupling. The plasma frequency is Drude's, unscreened. All electrons are taken to have one mean free path λ, which isn't calculated. Correlations that make electrons heavier are left out.", "These are the figures of the magnetic order that is given, and can change much with that order.", "The remaining notes are on the crystal's structure and ground state.", "r²SCAN puts the magnetic metals Cr, Fe and Co too low in energy beside many of their compounds, so one that has been made can seem unstable, most of all where that element is among its competing phases.", "r²SCAN can give a metal moments that are too large, or that the real one lacks, and can choose the wrong order.", "r²SCAN's large moments on Cr made several metals' volumes over 5% too large in our tests."], "caution": "The crystal's structure or ground state is in some doubt; see the notes after the results.", "structure": {"cell": {"a": 13.386, "b": 4.084, "c": 9.261, "beta": 113.66}, "sites": [["Cr", "4i", 0.1105, 0, 0.3304], ["Cr", "4i", 0.2376, 0, 0.126], ["Sb", "4i", 0.1116, 0, 0.8059], ["Sb", "4i", 0.3372, 0, 0.4514], ["Sb", "4i", 0.3984, 0, 0.8698]], "relaxed_in": "r²SCAN", "starting_structure": "a guess, made by putting other elements into a known structure and scaling its cell"}, "values": {"plasma_frequency_eV": 2.08, "rms_fermi_velocity_1e5_m_per_s": 3.31, "resistivity_times_mean_free_path_1e-16_ohm_m2": 40.4, "lowest_plasma_frequency_eV": 0.97, "highest_plasma_frequency_eV": 3.09, "resistivity_times_mean_free_path_along_best_axis_1e-16_ohm_m2": 18.6, "resistivity_times_mean_free_path_along_worst_axis_1e-16_ohm_m2": 165}, "ground_state": {"method": "r²SCAN", "program": "dft", "energy_above_hull_meV_per_atom": 115, "magnetic_order": "antiferromagnetic"}, "notes_on_the_results": {"notes": ["The plasma frequency is 3.09 eV along b, 1.56 at 8° from c and 0.97 at 8° from the normal to the bc plane, with a root mean square of 2.08. On their own k-mesh, these sums have 0.35 states per eV and atom at the Fermi level.", "The resistivity times λ is 18.6 × 10⁻¹⁶ Ω m² along b, 69.3 at 9° from c and 165 at 9° from the normal to the bc plane, with a harmonic mean of 40.4.", "The remaining notes are on the crystal's structure and ground state.", "The crystal's relaxation moved far from the starting structure."]}, "run_times": {"this_property": ["r²SCAN single point with band energies, 16 runs (20 atoms, 192 k-points, spin-polarised): from 50 s (bands at 50 k-points) to 3.7 min (bands at 320 k-points) on 16 vCPUs (AMD EPYC), summing to 38 min.", "BoltzTraP2, band interpolation and Boltzmann transport, 5 runs (20 atoms): from 2 s (14 bands, 50 irreducible k-points) to 29 s (14 bands, 2,460 irreducible k-points) on 4 vCPUs (Intel Xeon), summing to 42 s.", "Together these used 10 vCPU-hours."]}}